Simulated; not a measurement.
{"formula": "CaNbO3", "space_group": "Pnma", "property": "relaxed structure and formation energy", "method": {"name": "r²SCAN", "program": "dft", "known_error": "On oxides and halides in our tests, it missed measured formation enthalpies by 0.07 eV per atom and volumes by 1% on average. Its competing phases and elements may have used one too. Put on one zero, their energies agreed within 0.13 meV per atom in nine of ten, but about one magnetic run in fifty ended in another state."}, "notes": ["A learned potential took the relaxation's first steps, and DFT finished it. No distortion of lower symmetry was looked for, except any that an order of spins or orbitals brings, so the crystal may be unstable against one.", "The hull is built from a list of measured and predicted phases of these elements, in the same method. Most of those were relaxed by a learned potential and then loosely by DFT, which in a few left the potential's cell as it was.", "In our tests the cohesive energies of 22 transition metals missed by 0.4 eV per atom on average, and a compound carries its elements' errors in proportion.", "The states at the Fermi level are averaged over about 0.1 eV.", "A label such as O1 counts that element's sites, in the structure's order.", "The formation energy is relative to fcc Ca, bcc Nb and O₂ molecules."], "values": {"formation_energy_eV_per_atom": -3.059, "energy_above_hull_meV_per_atom": 62, "cohesive_energy_eV_per_atom": 6.47, "band_gap_eV": 0.0, "states_at_fermi_level_per_eV_per_atom": 0.33, "unenhanced_sommerfeld_coefficient_mJ_per_K2_per_mol_of_atoms": 0.79, "density_g_per_cm3": 4.92, "volume_Å3_per_atom": 12.23, "magnetic_order": "none", "dimensions_of_bonding": 3, "is_polar": false, "nearest_neighbours_Å": {"Nb–O": 2.03, "Ca–O": 2.38}, "neighbours": {"Ca": "8 O at 2.38 to 2.73 Å [1 more O at 3.19 Å]", "Nb": "6 O (4 at 2.03 and 2 at 2.04 Å) [NbO₆ octahedron]", "O1": "2 Nb at 2.03 Å (152° apart) and 2 Ca at 2.38 and 2.45 Å", "O2": "2 Nb at 2.03 and 2.04 Å (151° apart) and 3 Ca (1 at 2.41, 1 at 2.66 and 1 at 2.73 Å)"}, "shortest_distances_of_other_pairs_Å": {"Ca–Nb": 3.21, "Ca–Ca": 3.87, "Nb–Nb": 3.94}, "lowest_mixture_of_other_formulas": [{"formula": "Ca4Nb2O9", "space_group": "P2_1/c", "share_of_atoms": 0.375, "formation_energy_eV_per_atom": -3.243, "structure_is_from": "the Materials Project"}, {"formula": "CaNb2O4", "space_group": "Pbcm", "share_of_atoms": 0.35, "formation_energy_eV_per_atom": -2.928, "structure_is_from": "the Materials Project"}, {"formula": "Ca2Nb2O7", "space_group": "P2_1", "share_of_atoms": 0.275, "formation_energy_eV_per_atom": -3.2, "structure_is_from": "the Materials Project"}], "energy_above_that_mixture_meV_per_atom": 62}, "structure": {"cell": {"a": 5.649, "b": 7.874, "c": 5.497}, "sites": [["Ca", "4c", 0.0514, 0.25, 0.4906], ["Nb", "4a", 0, 0, 0], ["O", "4c", 0.4748, 0.25, 0.5845], ["O", "8d", 0.2044, 0.5444, 0.7001]], "relaxed_in": "r²SCAN", "before_relaxation": {"source": "a calculated one from the Materials Project", "space_group": "Pnma", "cell": {"a": 5.716, "b": 7.983, "c": 5.559}, "sites": [["Ca", "4c", 0.0519, 0.25, 0.4913], ["Nb", "4a", 0, 0, 0], ["O", "4c", 0.4723, 0.25, 0.5876], ["O", "8d", 0.2033, 0.5455, 0.699]]}}, "notes_on_the_results": {"notes": ["Through its 8 O, Ca shares faces with 2 Nb, edges with 4 Ca and 4 Nb, and corners with 6 Ca and 2 Nb. Through its 6 O, Nb shares faces with 2 Ca, edges with 4 Ca, and corners with 2 Ca and 6 Nb (Nb–O–Nb 151 to 152°).", "Learned potentials relaxed some other structures of this formula and put them higher, and DFT didn't calculate them. The nearest is in space group Pm-3m, and is estimated to lie about 110 meV per atom higher.", "The relaxed crystal is itself among the listed phases, one from the Materials Project, and the Materials Project or the COD lists a sample in its space group.", "No lower state came from starting with parallel or opposed spins. The first, coarse run had moments, which died in the relaxation."]}, "run_times": {"relaxation_and_ground_state": ["r²SCAN single point, 12 runs: from 7 s (20 atoms, 90 k-points, light settings) to 79 s (40 atoms, 36 k-points, spin-polarised, light settings) on 4 vCPUs, summing to 5.9 min.", "r²SCAN relaxation (20 atoms, 150 k-points, spin-polarised, 5 steps): 76 s on 4 vCPUs (Intel Xeon 6975P-C).", "r²SCAN relaxation (20 atoms, 150 k-points, spin-polarised, 5 steps): 4 s on one H100 GPU.", "r²SCAN relaxation (20 atoms, 392 k-points, 4 steps): 64 s on 16 vCPUs (AMD EPYC).", "r²SCAN single point with band energies (20 atoms, 200 k-points, bands at 176 k-points): 13 s on 16 vCPUs (AMD EPYC).", "Together these used 49 vCPU-minutes and 4 s of an H100."]}}